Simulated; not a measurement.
{"title": "Next cycle's ligand exchange, on α-cristobalite SiO₂(101) with 4.9 single silanols per nm²: first SiCl₄ binds at O–H and loses Cl as HCl; then H₂O replaces the grafted group's Cl with OH, releasing HCl (three times); and in this step GaMe₃ binds at the grafted group's O–H and loses Me as CH₄", "sort": "next cycle's ligand exchange", "process": "Steps of this sort occur in a precursor's half-cycle of atomic layer deposition. These molecules and this surface are one of many combinations that were calculated for comparison, and need not be a working process.", "equation": "Si–O–H* + GaMe₃ → Si–O–GaMe₂* + CH₄", "notation": "A star marks what is bound to the surface. The atoms before a grafted atom count the surface's hydrogens that its ligands have taken, and it may be bonded to more. Me is methyl.", "surface": "α-cristobalite SiO₂(101) with 4.9 single silanols per nm², carrying the product of O–H* + SiCl₄ → O–SiCl₃* + HCl, and then of O–SiCl₃* + H₂O → O–SiCl₂(OH)* + HCl, and then of O–SiCl₂(OH)* + H₂O → O–SiCl(OH)₂* + HCl, and then of O–SiCl(OH)₂* + H₂O → O–Si(OH)₃* + HCl. Its Si atom is bonded to one O of the face's own", "molecules": ["SiCl₄, silicon tetrachloride", "H₂O, water", "GaMe₃, trimethylgallium (TMGa)", "CH₄, methane"], "series": [{"series": "on α-cristobalite SiO₂(101) with 4.9 single silanols per nm²: first SiCl₄ binds at O–H and loses Cl as HCl; then H₂O replaces the grafted group's Cl with OH, releasing HCl (three times); and in this step MMe₃ binds at the grafted group's O–H and loses Me as CH₄", "what_changes": "the central atom M", "here": "Ga"}, {"series": "on α-cristobalite SiO₂(101) with 4.9 single silanols per nm², at a grafted M–OH: GaMe₃ binds at O–H and loses Me as CH₄", "what_changes": "the hydroxide or amide that is grafted beneath", "here": "Si(OH)₃"}], "method": {"slab": "The slab was cut from the bulk crystal, with two sheets of tetrahedra. Its lowest layers are held at the bulk's places, and their cut bonds are capped with H. Its top was annealed with the learned potential PET-MAD-S 1.6, and r²SCAN+rVV10 then chose among several forms. The cell has r²SCAN+rVV10's own lattice constants. For this record DFT relaxed all but the 40 held atoms of the slab's 118 (Si₃₃H₁₈O₆₇), in a periodic cell of 12.86 by 12.86 Å at 99° (1.63 nm²) that is 27.5 Å high. Any DFT that went into making the slab beforehand, as for its lattice constants, was done in our DFT code, another plane-wave PAW code.", "dft": "Plane-wave PAW DFT in VASP 6.6.1, with a cutoff of 500 eV, the Γ point alone, Gaussian smearing of 0.01 eV and a dipole correction. Each gas is one molecule in a box, at the same cutoff. The PAW datasets are VASP's C_GW_new, Ga_d, H_GW, O_GW_new and Si, whose projectors are applied in real space on slabs. Structures were converged on r²SCAN+rVV10's own forces, to 0.03 eV/Å unless a doubt says otherwise, by our optimiser, in which a learned potential only chooses the next point. Each energy is then a single point from a fresh start, with its total moment held at a whole number. Where a closed shell on a slab had orbitals that polarise easily, or a narrow gap, a start with opposed moments was tried too, and a triplet if that won, if the gap was narrow or, in r²SCAN+rVV10, if one atom had filled and empty levels close together. A molecule with a small gap was tried at other total moments. Other methods began from r²SCAN+rVV10's moments, and on a slab kept an open shell's total. The lowest state is given, and that search can miss a lower one. The values in HSE06-D3(BJ), rev-vdW-DF2 and RPBE are such single points on r²SCAN+rVV10's structures, and not those methods' own minima or saddles. RPBE has no dispersion term, so can put a state that dispersion binds, as it does a large adsorbed molecule, far too high. Short launches in RPBE start each run, seed its spins, and print the charges of r²SCAN+rVV10's orbitals, which they then hold still. Their energies and forces, of which VASP can warn, aren't used.", "search": "Paths were searched with the potential PET-MAD (PET-MAD-S 1.6, learned from r²SCAN without spin), with D3(BJ) added. From 8 choices of reacting atoms it relaxed 224 poses with the bonds half made, tried to climb from 32 of them to saddles, and drove the bonds from 20 other starts, and found 51 paths, repeats included. The choices were of these sorts: at an OH bonded to one Si, with that group's own hydrogen; at an OH bonded to one Si, with the proton of a neighbour, an OH bonded to one Si. A second learned potential made 177 further searches for saddles and relaxed 200 poses of the adsorbed gas. 4 of the lowest paths were then tried in DFT. The record gives one that runs downhill from the gas if there is one, and otherwise the lowest, preferring those without side reactions. Each saddle has a negative curvature in DFT, and was followed down on both sides. A lower path, or another reaction altogether, may exist. Any barrier between the gas and the path's start wasn't searched for in DFT.", "clusters": "A value “on a cluster” is the slab's in HSE06-D3(BJ), plus the named method's less HSE06-D3(BJ)'s on C3H13GaOSi, which is cut from each structure around the reacting atoms, with H on its 3 cut bonds. A gas is its own cluster. Those runs are PySCF's, all-electron and scalar-relativistic (X2C), with density fitting and no counterpoise correction. The functionals are in x2c-TZVPPall with added diffuse functions, and the VV10 and rVV10 terms are evaluated on densities that were converged without them. CCSD(T) is on restricted Hartree–Fock orbitals in x2c-TZVPPall, with a frozen core, and without the empty natural orbitals that MP2 and HSE06 hardly fill. MP2 adds those orbitals and the step to x2c-QZVPPall with diffuse functions, without extrapolating. Whatever the cluster leaves out, such as most of a molecule's binding by dispersion, stays the hybrid's. As a test of the cut, the change from r²SCAN+rVV10 to HSE06-D3(BJ) in the barrier differs by 0.02 eV between cluster and slab, or 3% of that value. In six other cases, ωB97M-V's values on a cluster lay a mean 0.07 eV (6%) from its values on the whole slab in our DFT code, mostly binding more, and 0.19 eV (25%) for one adsorption.", "zero_point_terms": "They are harmonic, from the vibrations of 16 atoms at and around the reacting bonds, with all the others held. Each is for r²SCAN+rVV10's own states, and needn't suit a method whose value is between others. DFT's are from central differences of 0.03 Å, which soften the turning of an X–H, so that a free H₂'s or HF's reads up to about 200i cm⁻¹. "}, "known_errors": ["This sort of step missed our check against measurements. Against 4 measured apparent activation energies, of silanes with silica's OH and of water with Al–CH₃, with zero-point terms added, r²SCAN+rVV10 was off by 0.27 eV on average (31% of their mean size), and too low in 2. On the same structures the error was 0.26 eV (30%) in HSE06-D3(BJ), 0.28 eV (33%) in rev-vdW-DF2, 0.48 eV (56%) in RPBE. Of 5 differences over 0.3 eV between those cases, r²SCAN+rVV10 had the right sign in 3, and was off by 0.45 eV (55%) on average. One reference was measured in supercritical CO₂, and one is our slope through two measured rates. No barrier of a metal precursor, or on a nitride, was checked. As a rough test of energies, one molecule's ligand exchanges in r²SCAN+rVV10 released this share of a whole cycle's measured heat, which includes the film's condensation: 72% for Al₂O₃. These checks, and any counts of repeated searches, are from calculations in our DFT code, another code. On our DFT code's structures for 81 cases, VASP's barriers and energies differed from that code's by a mean 0.016 eV in r²SCAN+rVV10 (1.4% of their mean size), by 0.009 eV or less in HSE06-D3(BJ) and RPBE (under 1%), and by 0.031 eV in rev-vdW-DF2 (3%). In the 38 quickest of 64 cases that were repeated whole, r²SCAN+rVV10's values differed by a median 0.013 eV (1%). But three of those searches ended with another path or site, and had values up to fourfold, or 1.5 eV, apart.", "In 97 random steps of this kind, searched with one potential, a second search with twice the tries found a path more than 0.1 eV lower, or one with no barrier, in 16, where barriers averaged 0.9 eV. Three slower ones hadn't ended, and neither search can find a mechanism that wasn't among its routes.", "In our DFT code, a finer k-mesh moved barriers and reaction energies by under 0.01 eV on average (under 1%), and by 0.17 eV at most.", "Energies are electronic ones, extrapolated to no smearing, with no zero-point, thermal or entropy terms and no spin–orbit coupling. They hold for this slab and coverage, and the slab's size wasn't varied for this case."], "reacting_bonds": {"site_and_mechanism": "at an OH bonded to one Si, with that group's own hydrogen", "bonds_to_form": ["H118–C120", "Ga119–O117"], "bonds_to_break": ["O117–H118", "Ga119–C120"]}, "outcome": "One saddle was found on the path.", "values": [{"quantity": "barrier", "definition": "The energy of the saddle less that of the path's start.", "eV": {"r²SCAN+rVV10": 0.75, "CCSD(T) on a cluster": 0.96, "HSE06-D3(BJ)": 0.8, "rev-vdW-DF2": 0.7, "RPBE": 0.71, "ωB97M-V on a cluster": 0.92}, "agreement": "The slab's 3 methods with dispersion span 0.10 eV, or 13% of r²SCAN+rVV10's value.", "zero_point_term_to_add_eV": {"r²SCAN+rVV10": -0.12}}, {"quantity": "saddle's energy from the gas", "definition": "The energy of the saddle less that of the reactants apart. It's negative where the saddle lies below the gas's level.", "eV": {"r²SCAN+rVV10": -0.1, "CCSD(T) on a cluster": 0.07, "HSE06-D3(BJ)": -0.05, "rev-vdW-DF2": 0.0, "RPBE": 0.79, "ωB97M-V on a cluster": 0.05}, "agreement": "The slab's 3 methods with dispersion span 0.10 eV. RPBE, without dispersion, has the opposite sign to r²SCAN+rVV10. CCSD(T) on a cluster has the opposite sign to r²SCAN+rVV10. ωB97M-V on a cluster has the opposite sign to r²SCAN+rVV10.", "zero_point_term_to_add_eV": {"r²SCAN+rVV10": -0.05}}, {"quantity": "reverse barrier", "definition": "The energy of the saddle less that of the path's end.", "eV": {"r²SCAN+rVV10": 1.52, "CCSD(T) on a cluster": 1.7, "HSE06-D3(BJ)": 1.52, "rev-vdW-DF2": 1.49, "RPBE": 1.52, "ωB97M-V on a cluster": 1.65}, "agreement": "The slab's 3 methods with dispersion span 0.03 eV, or 2% of r²SCAN+rVV10's value.", "zero_point_term_to_add_eV": {"r²SCAN+rVV10": -0.12}}, {"quantity": "largest rise", "definition": "Each method's own largest rise from one state to a later one, between the reactants and the products, among the states that it calculated. In r²SCAN+rVV10 it's from the path's start to the saddle.", "eV": {"r²SCAN+rVV10": 0.75, "CCSD(T) on a cluster": 0.96, "HSE06-D3(BJ)": 0.8, "rev-vdW-DF2": 0.7, "RPBE": 0.79, "ωB97M-V on a cluster": 0.92}, "agreement": "The slab's 3 methods with dispersion span 0.10 eV, or 13% of r²SCAN+rVV10's value.", "zero_point_term_to_add_eV": {"r²SCAN+rVV10": -0.12}}, {"quantity": "adsorption energy", "definition": "The energy of the path's start less that of the reactants apart. It's negative where the gas binds, before it reacts. Only places near the reacting sites were searched.", "eV": {"r²SCAN+rVV10": -0.85, "CCSD(T) on a cluster": -0.88, "HSE06-D3(BJ)": -0.84, "rev-vdW-DF2": -0.7, "RPBE": 0.08, "ωB97M-V on a cluster": -0.87}, "agreement": "The slab's 3 methods with dispersion agree on the sign, and span 0.15 eV, or 18% of r²SCAN+rVV10's value. RPBE, without dispersion, has the opposite sign to r²SCAN+rVV10.", "zero_point_term_to_add_eV": {"r²SCAN+rVV10": 0.06}}, {"quantity": "reaction energy", "definition": "The energy of the products apart less that of the reactants apart. It's negative where the step releases energy. The surface after was relaxed from this path's end, and may not be in its lowest form.", "eV": {"r²SCAN+rVV10": -1.46, "CCSD(T) on a cluster": -1.5, "HSE06-D3(BJ)": -1.45, "rev-vdW-DF2": -1.39, "RPBE": -0.81, "ωB97M-V on a cluster": -1.47}, "agreement": "The slab's 3 methods with dispersion agree on the sign, and span 0.07 eV, or 5% of r²SCAN+rVV10's value. RPBE, without dispersion, has the same sign as r²SCAN+rVV10.", "zero_point_term_to_add_eV": {"r²SCAN+rVV10": 0.04}}, {"quantity": "reaction energy to the lowest product found", "definition": "The same equation's energy, to the lowest product of a separate search over sites and conformers, which a learned potential proposed and DFT relaxed. No path to that product was calculated. This case's series take this value. Its route or site, before it relaxed: at an OH bonded to one Si, with that group's own hydrogen. In it O111 is bonded to Si110 and Ga119; Ga119 is bonded to O111, C128, C124 and O103.", "eV": {"r²SCAN+rVV10": -1.78, "HSE06-D3(BJ)": -1.68, "rev-vdW-DF2": -1.64, "RPBE": -1.08}, "agreement": "The slab's 3 methods with dispersion agree on the sign, and span 0.14 eV, or 8% of r²SCAN+rVV10's value. RPBE, without dispersion, has the same sign as r²SCAN+rVV10."}, {"quantity": "reaction energy before anything leaves", "definition": "The energy of the path's end less that of the reactants apart.", "eV": {"r²SCAN+rVV10": -1.62, "CCSD(T) on a cluster": -1.63, "HSE06-D3(BJ)": -1.57, "rev-vdW-DF2": -1.49, "RPBE": -0.72, "ωB97M-V on a cluster": -1.61}, "agreement": "The slab's 3 methods with dispersion agree on the sign, and span 0.13 eV, or 8% of r²SCAN+rVV10's value. RPBE, without dispersion, has the same sign as r²SCAN+rVV10.", "zero_point_term_to_add_eV": {"r²SCAN+rVV10": 0.07}}, {"quantity": "desorption energy of what leaves", "definition": "The energy of the products apart less that of the path's end. It includes the surface's relaxation afterwards, and no barrier to it was searched for.", "eV": {"r²SCAN+rVV10": 0.15, "CCSD(T) on a cluster": 0.13, "HSE06-D3(BJ)": 0.12, "rev-vdW-DF2": 0.1, "RPBE": -0.08, "ωB97M-V on a cluster": 0.13}, "agreement": "The slab's 3 methods with dispersion agree on the sign, and span 0.05 eV, or 33% of r²SCAN+rVV10's value. RPBE, without dispersion, has the opposite sign to r²SCAN+rVV10.", "zero_point_term_to_add_eV": {"r²SCAN+rVV10": -0.04}}], "rate_constants": {"about": "log₁₀ of rates in s⁻¹ over one saddle at one site, by harmonic transition-state theory. Each takes its method's energies, and r²SCAN+rVV10's quantum vibrations of the atoms that the zero-point terms cover, with those under 50 cm⁻¹ raised to that. The spread is that of the methods with dispersion. It isn't the whole error, since tunnelling, other paths, anharmonic motion and the other atoms' entropy are left out. None is given where a barrier is too low for the theory, or from a molecule that the method binds by under 3kT. They haven't been checked against measurements, and aren't rates of growth or etching.", "tables": [{"of": "From the gas over the saddle. It's for a free site and an ideal gas at 1 Torr, and holds while adsorbed molecules mostly desorb again. None is given where they would mostly fill the site.", "rates": [{"celsius": 100, "log10_per_second": {"r²SCAN+rVV10": 2.2, "CCSD(T) on a cluster": -0.1, "HSE06-D3(BJ)": 1.5, "rev-vdW-DF2": 0.9, "RPBE": -9.9, "ωB97M-V on a cluster": 0.2}, "spread_in_decades": 2.3}, {"celsius": 200, "log10_per_second": {"r²SCAN+rVV10": 1.8, "CCSD(T) on a cluster": 0.0, "HSE06-D3(BJ)": 1.3, "rev-vdW-DF2": 0.8, "RPBE": -7.7, "ωB97M-V on a cluster": 0.3}, "spread_in_decades": 1.8}, {"celsius": 300, "log10_per_second": {"r²SCAN+rVV10": 1.6, "CCSD(T) on a cluster": 0.1, "HSE06-D3(BJ)": 1.2, "rev-vdW-DF2": 0.8, "RPBE": -6.2, "ωB97M-V on a cluster": 0.3}, "spread_in_decades": 1.5}, {"celsius": 400, "log10_per_second": {"r²SCAN+rVV10": 1.5, "CCSD(T) on a cluster": 0.2, "HSE06-D3(BJ)": 1.1, "rev-vdW-DF2": 0.8, "RPBE": -5.2, "ωB97M-V on a cluster": 0.4}, "spread_in_decades": 1.3}]}, {"of": "From the path's start over the saddle. The molecule can desorb instead, so this doesn't rank gases by how readily they react.", "rates": [{"celsius": 100, "log10_per_second": {"r²SCAN+rVV10": 4.1, "CCSD(T) on a cluster": 1.4, "HSE06-D3(BJ)": 3.6, "rev-vdW-DF2": 4.9, "RPBE": null, "ωB97M-V on a cluster": 1.9}, "spread_in_decades": 3.5}, {"celsius": 200, "log10_per_second": {"r²SCAN+rVV10": 6.0, "CCSD(T) on a cluster": 3.8, "HSE06-D3(BJ)": 5.6, "rev-vdW-DF2": 6.6, "RPBE": null, "ωB97M-V on a cluster": 4.3}, "spread_in_decades": 2.8}, {"celsius": 300, "log10_per_second": {"r²SCAN+rVV10": 7.2, "CCSD(T) on a cluster": 5.4, "HSE06-D3(BJ)": 6.8, "rev-vdW-DF2": 7.7, "RPBE": null, "ωB97M-V on a cluster": 5.8}, "spread_in_decades": 2.3}, {"celsius": 400, "log10_per_second": {"r²SCAN+rVV10": 8.0, "CCSD(T) on a cluster": 6.5, "HSE06-D3(BJ)": 7.7, "rev-vdW-DF2": 8.5, "RPBE": null, "ωB97M-V on a cluster": 6.8}, "spread_in_decades": 2.0}]}, {"of": "Backwards from the path's end over the saddle. The molecule can desorb instead, so this doesn't rank gases by how readily they react.", "rates": [{"celsius": 100, "log10_per_second": {"r²SCAN+rVV10": -7.3, "CCSD(T) on a cluster": null, "HSE06-D3(BJ)": null, "rev-vdW-DF2": null, "RPBE": null, "ωB97M-V on a cluster": null}}]}]}, "notes": ["HSE06-D3(BJ)'s exact exchange is on VASP's coarser grid (PRECFOCK = Fast). "], "states": {"about": "All of these are r²SCAN+rVV10's, unless a key names another method. An atom's number is its place in the cell, and a bonded neighbour is any atom within about 1.3 times the sum of the covalent radii, which at a saddle can be a mere contact. Energies count from the surface before the step, with any arriving gas far away. An imaginary wavenumber is from DFT's curvature along a direction that the optimiser's model gave, so its size is roughly a lower limit. Stiff vibrations are the harmonic ones above 1300 cm⁻¹, of the atoms around the reacting bonds alone. A slab's gap and edges are those of the whole thin slab at its k-points, surface states and underside included, so they aren't the material's own. Where a molecule has no bound empty level, its LUMO is a state of its box. The dipole is the whole cell's, and is positive where its positive end is on top. Bader's charges are from VASP's smooth valence density, in basins that critic2 found, and in tests lay up to 0.23 e from those of our DFT code (about 6% of Si's, and 10% of H's). ", "in_order": [{"state": "the surface before the step", "is": "a minimum", "lengths_Å": {"O117–H118": 0.96}, "stiff_vibrations_per_cm": [3868], "bonded_neighbours_Å": {"O117": "H118 0.96, Si110 1.62", "H118": "O117 0.96"}, "bader_charges_e": {"O117": -1.47, "H118": 0.67}, "gap_eV": {"r²SCAN+rVV10": 6.56, "HSE06-D3(BJ)": 7.65}, "band_edges_from_the_vacuum_eV": {"r²SCAN+rVV10": {"highest_filled": -7.95, "lowest_empty": -1.39}, "HSE06-D3(BJ)": {"highest_filled": -8.9, "lowest_empty": -1.25}}, "dipole_e_Å": 0.06}, {"state": "the arriving gas", "is": "a molecule of GaC₃H₉", "lengths_Å": {"Ga119–C120": 1.96}, "bonded_neighbours_Å": {"Ga119": "C120 1.96, C128 1.96, C124 1.96", "C120": "H123 1.09, H121 1.09, H122 1.10, Ga119 1.96"}, "bader_charges_e": {"Ga119": 1.25, "C120": -0.35}, "homo_lumo_gap_eV": {"r²SCAN+rVV10": 5.4, "HSE06-D3(BJ)": 6.14}}, {"state": "the path's start", "is": "a minimum", "energy_eV": -0.85, "lengths_Å": {"H118–C120": 2.75, "Ga119–O117": 2.26, "O117–H118": 0.96, "Ga119–C120": 1.98}, "bonded_neighbours_Å": {"O117": "H118 0.96, Si110 1.65, Ga119 2.26", "H118": "O117 0.96", "Ga119": "C128 1.97, C120 1.98, C124 1.99, O117 2.26", "C120": "H122 1.09, H121 1.09, H123 1.10, Ga119 1.98"}, "bader_charges_e": {"O117": -1.46, "H118": 0.68, "Ga119": 1.32, "C120": -0.34, "sum over the atoms from the gas": -0.01}, "gap_eV": {"r²SCAN+rVV10": 4.64, "HSE06-D3(BJ)": 5.38}, "dipole_e_Å": -0.03}, {"state": "the saddle", "is": "a saddle", "energy_eV": -0.1, "lengths_Å": {"H118–C120": 1.47, "Ga119–O117": 2.06, "O117–H118": 1.17, "Ga119–C120": 2.16}, "angles_deg": {"O117–H118–C120": 160, "Ga119–C120–H118": 59, "H118–O117–Ga119": 65, "C120–Ga119–O117": 76}, "imaginary_wavenumber_per_cm": 1136, "bonded_neighbours_Å": {"O117": "H118 1.17, Si110 1.61, Ga119 2.06", "H118": "O117 1.17, Ga119 1.89", "Ga119": "H118 1.89, C128 1.95, C124 1.96, C120 2.16, O117 2.06", "C120": "H123 1.09, H121 1.09, H122 1.10, Ga119 2.16"}, "bader_charges_e": {"O117": -1.49, "H118": 0.53, "Ga119": 1.38, "C120": -0.44}, "gap_eV": {"r²SCAN+rVV10": 5.36, "HSE06-D3(BJ)": 6.11}, "dipole_e_Å": 0.1}, {"state": "the path's end", "is": "a minimum", "energy_eV": -1.62, "lengths_Å": {"H118–C120": 1.09, "Ga119–O117": 1.85, "O117–H118": 2.54, "Ga119–C120": 3.06}, "bonded_neighbours_Å": {"O117": "Si110 1.59, Ga119 1.85", "H118": "C120 1.09", "Ga119": "O117 1.85, C128 1.94, C124 1.95", "C120": "H123 1.09, H121 1.09, H118 1.09, H122 1.09"}, "bader_charges_e": {"O117": -1.48, "H118": 0.06, "Ga119": 1.43, "C120": -0.03}, "gap_eV": {"r²SCAN+rVV10": 5.29, "HSE06-D3(BJ)": 6.11}, "dipole_e_Å": 0.04}, {"state": "the surface after the step", "is": "a minimum", "lengths_Å": {"Ga119–O117": 1.84}, "bonded_neighbours_Å": {"O117": "Si110 1.59, Ga119 1.84", "Ga119": "O117 1.84, C128 1.94, C124 1.95"}, "bader_charges_e": {"O117": -1.48, "Ga119": 1.43}, "gap_eV": {"r²SCAN+rVV10": 5.3, "HSE06-D3(BJ)": 6.12}, "band_edges_from_the_vacuum_eV": {"r²SCAN+rVV10": {"highest_filled": -6.9, "lowest_empty": -1.6}, "HSE06-D3(BJ)": {"highest_filled": -7.52, "lowest_empty": -1.41}}, "dipole_e_Å": -0.1}, {"state": "the leaving gas", "is": "a molecule of CH₄", "lengths_Å": {"H118–C120": 1.09}, "bonded_neighbours_Å": {"H118": "C120 1.09", "C120": "H123 1.09, H121 1.09, H118 1.09, H122 1.09"}, "bader_charges_e": {"H118": 0.01, "C120": 0.01}, "homo_lumo_gap_eV": {"r²SCAN+rVV10": 9.67, "HSE06-D3(BJ)": 10.15}}]}, "structures": {"about": "Positions in Å of the reacting groups and the atoms that hold them, with the vacuum along +z. The slab is periodic in its plane, so two bonded atoms may be printed a cell apart. The minima and saddles are r²SCAN+rVV10's.", "the path's start": "Si110 1.07 11.86 15.26; O117 0.80 10.76 16.45; H118 0.65 11.10 17.34; Ga119 0.38 8.54 16.58; C120 0.15 8.67 18.54; H121 1.06 9.04 19.03; H122 -0.07 7.69 18.97; H123 -0.68 9.32 18.82; C124 -1.30 8.48 15.52; H125 -1.75 7.49 15.68; H126 -1.14 8.61 14.45; H127 -1.99 9.25 15.88; C128 2.08 7.91 15.82; H129 2.35 8.48 14.93; H130 2.90 8.00 16.54; H131 2.01 6.86 15.51", "the saddle": "Si110 1.09 11.83 15.29; O117 0.98 10.63 16.34; H118 0.60 10.23 17.38; Ga119 0.45 8.63 16.37; C120 0.14 9.29 18.41; H121 0.95 9.55 19.10; H122 -0.07 8.23 18.62; H123 -0.77 9.82 18.68; C124 -1.31 8.46 15.52; H125 -1.73 7.49 15.78; H126 -1.22 8.52 14.44; H127 -1.97 9.26 15.87; C128 2.09 7.63 16.10; H129 2.63 8.04 15.24; H130 2.75 7.69 16.97; H131 1.89 6.57 15.89", "the path's end": "Si110 1.00 11.82 15.32; O117 0.80 10.71 16.44; H118 0.36 9.28 18.49; Ga119 0.62 8.94 15.95; C120 0.13 8.29 18.90; H121 0.79 8.10 19.74; H122 0.27 7.50 18.16; H123 -0.91 8.28 19.23; C124 -1.22 8.47 15.53; H125 -1.42 7.42 15.76; H126 -1.37 8.63 14.45; H127 -1.90 9.12 16.08; C128 2.32 8.01 15.88; H129 2.93 8.42 15.06; H130 2.87 8.16 16.81; H131 2.20 6.94 15.70"}, "run_times": ["search for the lowest product with the learned potential PET-MAD and D3(BJ), 5 runs (117 to 131 atoms): 488 to 685 s each on 16 vCPUs (AMD EPYC, Intel Xeon).", "first guesses at the step's saddles with the learned potential PET-MAD and D3(BJ), 5 runs (117 to 131 atoms): 446 to 568 s each on 16 vCPUs (AMD EPYC, Intel Xeon).", "relaxations with a learned potential, and not DFT, 6 runs (115 to 131 atoms): 32 to 56 s each on one shared H100.", "checks of the proposed structures with the learned potential PET-MAD and D3(BJ), 6 runs (117 to 131 atoms): 29 to 375 s each on 8 vCPUs (AMD EPYC, Intel Xeon).", "search for the step's paths with the learned potential PET-MAD and D3(BJ) (131 atoms): 3,321 s on 16 vCPUs (Intel Xeon).", "searches for saddles and their ends with a learned potential, and not DFT, 3 runs (131 atoms): 42 to 263 s each on one shared H100.", "single points of a molecule or a capped cluster in HSE06-D3(BJ), ωB97M-V, r²SCAN+rVV10, in a triple-zeta basis, in PySCF, 7 runs (5 to 19 atoms): 11 to 119 s each on 8 vCPUs (AMD EPYC, Intel Xeon).", "CCSD(T) of a molecule or a capped cluster in a triple-zeta basis, with MP2 in a quadruple-zeta one, in PySCF, 4 runs (5 to 14 atoms): 7 to 142 s each on 8 vCPUs (AMD EPYC, Intel Xeon).", "CCSD(T) of a molecule or a capped cluster in a triple-zeta basis, with MP2 in a quadruple-zeta one, in PySCF, 3 runs (19 atoms): 233 to 311 s each on 16 vCPUs (AMD EPYC, Intel Xeon)."]}